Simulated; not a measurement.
{"material": "amorphous Sn₇₅Ga₁₃Zn₁₂ oxide", "nominal_atomic_percent": {"Ga": 4.62, "O": 64.48, "Sn": 26.64, "Zn": 4.26}, "how_its_cells_were_made": "The learned potential PET-MAD-S 1.6 cooled 6 melts of about 100 atoms (starting temperature 3100 to 3600 K) at 68 to 220 K/ps, with its pressure corrected to DFT's, to 45% of their starting temperature, and then to 300 K in a few ps. VASP, in r²SCAN+rVV10 without spin, then relaxed each glass's atoms and volume at 0 K. Springs kept the hot anions from pairing. So fast a quench leaves more disorder than a real glass has, and the composition may really crystallise or unmix.", "cells": 6, "density": {"method": "The volume that VASP's r²SCAN+rVV10 gave after the learned potential's quench.", "known_error": "It was 4% from the measured density (root mean square) in 45 oxide glasses and dense films.", "g_per_cm3": 6.34}, "thermal_conductivity": {"method": "Calculated by the harmonic theory of Allen and Feldman, in r²SCAN+rVV10 without spin, by our plane-wave PAW DFT code. That relaxed each cell's atoms again at its volume, to 0.003 eV/Å, and found its force constants by perturbation theory, at 500 eV and Γ. They were interpolated to 4×4×4 wavevectors, with the long-ranged forces of the Born charges. A mode's diffusivity sums its couplings to the others by the heat flux, and we gave that sum's delta function a Gaussian's standard deviation of 1 to 1.1 meV, which is four spacings of the lower half of the modes. The modes have Bose–Einstein statistics, and the structure is frozen at every temperature. Anharmonicity, the long free paths of sound waves, any electrons' heat and a film's interfaces are left out.", "known_error": "It usually reads low, and it failed its check on films. For about 55 bulk oxide glasses at room temperature, it gave a median 0.8 of the measured value, and 0.65 to 1.1 for eight in ten. About a quarter of those were measured as diffusivities, which we multiplied by our own heat capacities. For 19 oxide and nitride films the median was 0.8 too, but that range was 0.5 to 1.6, and it predicted the changes between one laboratory's films no better than assuming none. In–Zn and In–Ga–Zn oxides read 0.45 to 0.75, and no oxide of Hf or Zr could be checked. Other temperatures are nearly unchecked, and the cold values can be much lower still, as Si₃N₄'s was at 100 K.", "numerical_tests": "In tests on three to fourteen oxide cells each, other k-points, a higher cutoff or HSE06 moved the value at 300 K by under 2%. Twice the atoms moved Al₂O₃'s by 2%, and SiO₂'s by −1 ± 8%. VASP's force constants, with our own sum, agreed within 3% in two cells.", "at_300_k_w_per_m_k": 0.816, "its_standard_error_over_the_cells": 0.01, "by_cell_at_300_k_w_per_m_k": {"1": 0.81, "2": 0.872, "3": 0.806, "4": 0.786, "5": 0.791, "6": 0.833}, "thermal_diffusivity_at_300_k_mm2_per_s": 0.328, "by_temperature_w_per_m_k": {"100 K": 0.441, "150 K": 0.59, "200 K": 0.693, "250 K": 0.766, "300 K": 0.816, "400 K": 0.879, "500 K": 0.914, "600 K": 0.934}}, "minimum_thermal_conductivity": {"method": "Cahill and Pohl's formula, for comparison, with the speeds of sound from Voigt's averages of VASP's r²SCAN+rVV10 elastic constants. For those a learned potential proposed how the ions follow a strain.", "known_error": "For about 75 oxides and nitrides, the value at 300 K was a median 1.0 times the measured one, and 0.7 to 1.6 for eight in ten. Such cells' Young's moduli average about a fifth under the measured ones, so the speeds are probably a tenth low.", "longitudinal_and_transverse_speeds_km_per_s": [5.3, 2.75], "at_300_k_w_per_m_k": 0.98, "at_high_temperature_w_per_m_k": 1.1}, "thermodynamics": {"method": "Our harmonic sums over the same r²SCAN+rVV10 modes of our DFT code, at constant volume.", "known_error": "They weren't checked against measurements. They leave out anharmonicity, expansion, the glass transition and the configurational entropy.", "heat_capacity_j_per_g_k": {"100 K": 0.165, "150 K": 0.246, "200 K": 0.31, "250 K": 0.358, "300 K": 0.393, "400 K": 0.438, "500 K": 0.464, "600 K": 0.48}, "vibrational_entropy_at_300_k_j_per_k_and_mole_of_atoms": 19.9, "zero_point_energy_mev_per_atom": 68.3}, "vibrations": {"method": "Our sums over the same harmonic r²SCAN+rVV10 modes and Allen–Feldman diffusivities of our DFT code, with the cells pooled. A participation ratio is 1 where all atoms share a mode's energy equally.", "known_error": "They weren't checked against measurements. In four cells of various glasses, VASP's wavenumbers agreed within about 5 cm⁻¹ (root mean square). So small a cell describes the lowest band poorly, and overstates a localised mode's participation ratio.", "columns": ["per cent of the modes", "their mean diffusivity in mm²/s", "per cent of the conductivity at 300 K", "their mean participation ratio at Γ", "per cent of the infrared intensity at Γ, by the Born charges of every cell"], "by_wavenumber_per_cm": {"0 to 50": [1.3, 0.998, 5.4, 0.16, 0.2], "50 to 100": [7.1, 0.52, 14.9, 0.26, 0.9], "100 to 150": [10.3, 0.433, 17.5, 0.32, 1.9], "150 to 200": [9.7, 0.404, 15.0, 0.38, 3.8], "200 to 250": [9.5, 0.343, 11.9, 0.41, 6.9], "250 to 300": [8.5, 0.275, 8.3, 0.39, 8.7], "300 to 350": [6.7, 0.223, 5.0, 0.34, 8.8], "350 to 400": [5.0, 0.179, 2.8, 0.25, 7.4], "400 to 450": [5.5, 0.205, 3.3, 0.24, 10.0], "450 to 500": [6.0, 0.232, 3.7, 0.26, 11.5], "500 to 550": [6.2, 0.246, 3.7, 0.26, 12.1], "550 to 600": [5.6, 0.26, 3.2, 0.24, 9.5], "600 to 650": [5.1, 0.239, 2.5, 0.22, 7.1], "650 to 700": [4.9, 0.197, 1.8, 0.19, 5.3], "700 to 750": [4.2, 0.132, 0.9, 0.14, 2.7], "750 to 800": [3.0, 0.063, 0.3, 0.06, 1.9], "800 to 850": [1.1, 0.034, 0.0, 0.03, 1.1], "850 to 900": [0.2, 0.004, 0.0, 0.02, 0.2]}}, "dielectric_response": {"method": "Perturbation theory in r²SCAN+rVV10 by our DFT code, on a shifted 2×2×2 mesh, with the ions' part from the harmonic modes at Γ. One soft mode can dominate that part in a cell, so these are medians over every cell.", "known_error": "These weren't themselves checked against measurements. In 356 oxide cells both constants were a median 2% above those of a method in VASP, whose static constant erred by about 25% against measured oxides. That one was 1.6 to 1.8 times too high for five of nine films with much La or Zr, and only 0.4 to 0.6 of the four highest measured constants, those of Nb₂O₅, SrTa₂O₆, LaLuO₃ and a bismuth borate.", "electronic_dielectric_constant": 4.25, "static_dielectric_constant": 14.4, "mean_born_charges_e": {"Ga": 3.07, "O": -2.06, "Sn": 4.1, "Zn": 2.26}}, "notes_on_the_results": {"remarks": ["1 of the 6 melts showed Bragg peaks at first, and ended amorphous only when cooled again, faster."]}, "run_times": ["r²SCAN+rVV10 relaxation, perturbation theory with a field and Allen–Feldman sums in our DFT code, 6 runs (98 to 104 atoms): 642 to 1,032 s each on 16 vCPUs (AMD EPYC)."]}